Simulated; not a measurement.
{"formula": "HfO2", "space_group": "P2_1/c", "property": "a dopant's or impurity's charge states, levels and formation energy", "of": {"defect": "interstitial Mo"}, "series": ["Guests between the atoms in HfO2 (P2_1/c)", "Mo between the atoms in different crystals"], "results": {"r²SCAN": {"method": {"name": "r²SCAN supercell at one k-point, searched from several starting structures in PBEsol, with more supplied afterwards, corrected for its size, and set against HSE06's band edges, with the energies of the states that are stable or nearly so from a larger supercell of 144 atoms", "program": "VASP 6.6.1 for the supercells and the alignment of the band edges, and our DFT code for the host's permittivities, gap in HSE06 and competing phases, with our own scripts for the search, the relaxations and the size correction", "known_error": "As it's run here, against 10 measured levels of interstitials (all in Si or Ge), this method was 0.08 eV off on average, or 7% of the gap (18% at worst), where guessing mid-gap is 27% off. Any that it didn't find in the gap (2) count as at its edge. That passed our mark. As it's run here, against 33 measured levels of 4d and 5d metals on a site (21 in Si or Ge), this method was 0.18 eV off on average, or 14% of the gap (35% at worst), and mostly too high, where guessing mid-gap is 26% off. Any that it didn't find in the gap (5) count as at its edge. That passed our mark. The tests of the method as it's run here weren't blind: the calculation, and our rules for which values count, were refined after results on those cases had been seen, though nothing was fitted to them. Formation energies were checked only for 8 interstitial 3d metals in Si, and were 0.43 eV (16%) from measured ones on average, and mostly too low.", "formation_energies": "They are VASP's, all lowered by 0.10 eV, which is our DFT code's difference from it on single points at a charge of +2, each with its own elements. That is because VASP's PAW files here are lighter. At a charge of +6 the shifted energy still lies about 0.16 eV above our DFT code's."}, "values": {"host_band_gap_in_HSE06_eV": 5.68, "stable_charges": [6, 5, 4, 3, 2, 1, 0, -1, -2, -3, -4], "further_charges_may_be_stable": true, "transition_levels": [{"charges": "+6/+5", "above_valence_band_eV": 0.42, "below_conduction_band_eV": 5.26}, {"charges": "+5/+4", "above_valence_band_eV": 1.37, "below_conduction_band_eV": 4.31}, {"charges": "+4/+3", "above_valence_band_eV": 1.95, "below_conduction_band_eV": 3.73}, {"charges": "+3/+2", "above_valence_band_eV": 2.7, "below_conduction_band_eV": 2.98}, {"charges": "+2/+1", "above_valence_band_eV": 3.42, "below_conduction_band_eV": 2.27}, {"charges": "+1/0", "above_valence_band_eV": 4.27, "below_conduction_band_eV": 1.41}, {"charges": "0/-1", "above_valence_band_eV": 4.95, "below_conduction_band_eV": 0.73}, {"charges": "-1/-2", "above_valence_band_eV": 5.23, "below_conduction_band_eV": 0.45}, {"charges": "-2/-3", "above_valence_band_eV": 5.49, "below_conduction_band_eV": 0.2}, {"charges": "-3/-4", "above_valence_band_eV": 5.54, "below_conduction_band_eV": 0.15}], "formation_energy_with_fermi_level_at_valence_band_top_eV": {"+6": -7.93, "+5": -7.5, "+4": -6.13, "+3": -4.18, "+2": -1.48, "+1": 1.94, "0": 6.21, "-1": 11.16, "-2": 16.39, "-3": 21.88, "-4": 27.42}, "formation_energy_with_fermi_level_in_mid_gap_eV": 4.2, "growth_for_these_energies": {"favours_the_defect": "most", "chemical_potentials_from_elements_at_0_K_eV": {"Mo": 0.0}, "in_equilibrium_with": ["elemental Mo"]}, "unpaired_electrons": {"+6": 0, "+5": 1, "+4": null, "+3": 1, "+2": 2, "+1": 1, "0": 0, "-1": 1, "-2": 0, "-3": 1, "-4": 0}}, "bader_charges": {"method": "Bader's partition of r²SCAN's density in our DFT code, on VASP's structures and spins, in units of e. They are usually much smaller than formal charges.", "by_the_cell's_charge": {"+5": {"guest": 2.43, "nearest_neighbours": [{"element": "O", "count": 6, "mean_charge": -1.23, "in_the_perfect_crystal": -1.36}]}, "+4": {"guest": 2.14, "nearest_neighbours": [{"element": "O", "count": 7, "mean_charge": -1.29, "in_the_perfect_crystal": -1.36}]}, "+3": {"guest": 1.82, "nearest_neighbours": [{"element": "Hf", "count": 1, "mean_charge": 2.54, "in_the_perfect_crystal": 2.73}, {"element": "O", "count": 7, "mean_charge": -1.31, "in_the_perfect_crystal": -1.36}]}, "+2": {"guest": 1.44, "nearest_neighbours": [{"element": "O", "count": 6, "mean_charge": -1.34, "in_the_perfect_crystal": -1.36}]}, "+1": {"guest": 1.1, "nearest_neighbours": [{"element": "Hf", "count": 1, "mean_charge": 2.54, "in_the_perfect_crystal": 2.73}, {"element": "O", "count": 6, "mean_charge": -1.35, "in_the_perfect_crystal": -1.36}]}, "0": {"guest": 0.76, "nearest_neighbours": [{"element": "Hf", "count": 1, "mean_charge": 2.53, "in_the_perfect_crystal": 2.73}, {"element": "O", "count": 6, "mean_charge": -1.35, "in_the_perfect_crystal": -1.36}]}, "−1": {"guest": 0.51, "nearest_neighbours": [{"element": "Hf", "count": 2, "mean_charge": 2.43, "in_the_perfect_crystal": 2.73}, {"element": "O", "count": 5, "mean_charge": -1.35, "in_the_perfect_crystal": -1.35}]}, "−2": {"guest": 0.28, "nearest_neighbours": [{"element": "Hf", "count": 2, "mean_charge": 2.4, "in_the_perfect_crystal": 2.73}, {"element": "O", "count": 5, "mean_charge": -1.36, "in_the_perfect_crystal": -1.35}]}, "−3": {"guest": -0.02, "nearest_neighbours": [{"element": "Hf", "count": 1, "mean_charge": 2.28, "in_the_perfect_crystal": 2.73}, {"element": "O", "count": 4, "mean_charge": -1.36, "in_the_perfect_crystal": -1.36}]}, "−4": {"guest": -0.24, "nearest_neighbours": [{"element": "Hf", "count": 2, "mean_charge": 2.32, "in_the_perfect_crystal": 2.73}, {"element": "O", "count": 4, "mean_charge": -1.36, "in_the_perfect_crystal": -1.36}]}}}, "second_code": {"method": "Our DFT code repeated the stable states in r²SCAN as single points on VASP's structures and spins, with its own PAW files and its own energies of the elements. It then searched each for a lower electronic state, with the spin free and the atoms held. The structures, the band edges, any change in a larger supercell and any hydrogen-like estimate are taken from the first calculation, so those aren't checked.", "levels_above_valence_band": {"(+6/+5)": {"VASP_eV": 0.42, "dft_eV": 0.5, "difference_as_percent_of_the_gap": 1.4}, "(+5/+4)": {"VASP_eV": 1.37, "dft_eV": 1.45, "difference_as_percent_of_the_gap": 1.3}, "(+4/+3)": {"VASP_eV": 1.95, "dft_eV": 2.0, "difference_as_percent_of_the_gap": 0.9}, "(+3/+2)": {"VASP_eV": 2.7, "dft_eV": 2.65, "difference_as_percent_of_the_gap": -0.8}, "(+2/+1)": {"VASP_eV": 3.42, "dft_eV": 3.54, "difference_as_percent_of_the_gap": 2.1}, "(+1/0)": {"VASP_eV": 4.27, "dft_eV": 4.3, "difference_as_percent_of_the_gap": 0.5}, "(0/−1)": {"VASP_eV": 4.95, "dft_eV": 4.9, "difference_as_percent_of_the_gap": -0.9}, "(−1/−2)": {"VASP_eV": 5.23, "dft_eV": 5.26, "difference_as_percent_of_the_gap": 0.5}, "(−2/−3)": {"VASP_eV": 5.49, "dft_eV": 5.49, "difference_as_percent_of_the_gap": -0.1}, "(−3/−4)": {"VASP_eV": 5.54, "dft_eV": 5.53, "difference_as_percent_of_the_gap": -0.1}}, "formation_energy_from_the_elements_in_mid_gap": {"VASP_eV": 4.31, "dft_eV": 4.2, "difference_as_percent": -2.4}, "search_by_charge": {"+6": "It found no state more than 0.05 eV lower.", "+5": "It found no state more than 0.05 eV lower.", "+4": "It found no state more than 0.05 eV lower.", "+3": "It found no state more than 0.05 eV lower.", "+2": "It found no state more than 0.05 eV lower.", "+1": "It found no state more than 0.05 eV lower.", "0": "It found no state more than 0.05 eV lower.", "−1": "It found no state more than 0.05 eV lower.", "−2": "It found no state more than 0.05 eV lower.", "−3": "It found no state more than 0.05 eV lower.", "−4": "It found no state more than 0.05 eV lower."}}, "g0w0": {"method": "Our DFT code ran G₀W₀ from r²SCAN, without spin–orbit coupling, on the host's own cell, with a k-mesh of 3×3×3, and on the defect's closed shells, with the supercell's 72 sites and one k-point. A closed shell's quasiparticle gives the level with the atoms held, and our own code corrects that for the cell's size, taking its charge as a point. VASP's energy of the relaxation that follows is added where an electron leaves, and subtracted where one arrives. A level that takes several electrons at once is the mean of its steps. These levels weren't converged in the cell's size or checked against measurements, and a d or f level can depend strongly on the functional from which G₀W₀ starts.", "host's_gap_eV": 6.11, "levels": {"(+6/+5)": {"r²SCAN's_level_as_percent_of_HSE06's_gap": 7, "G₀W₀'s_level_above_its_valence_band_eV": 0.41, "as_percent_of_its_gap": 7, "steps": [{"from_charge": 6, "to_charge": 5, "G₀W₀'s_level_with_the_atoms_held_eV": 1.37, "change_in_a_larger_supercell_eV": -0.01}]}, "(+1/0)": {"r²SCAN's_level_as_percent_of_HSE06's_gap": 75, "G₀W₀'s_level_above_its_valence_band_eV": 4.42, "as_percent_of_its_gap": 72, "steps": [{"from_charge": 0, "to_charge": 1, "G₀W₀'s_level_with_the_atoms_held_eV": 3.52, "r²SCAN's_relaxation_energy_eV": 0.87, "change_in_a_larger_supercell_eV": 0.02}]}, "(−1/−2)": {"r²SCAN's_level_as_percent_of_HSE06's_gap": 92, "G₀W₀'s_level_above_its_valence_band_eV": 5.45, "as_percent_of_its_gap": 89, "steps": [{"from_charge": -2, "to_charge": -1, "G₀W₀'s_level_with_the_atoms_held_eV": 4.74, "r²SCAN's_relaxation_energy_eV": 0.67, "change_in_a_larger_supercell_eV": 0.04}]}, "(−2/−3)": {"r²SCAN's_level_as_percent_of_HSE06's_gap": 97, "G₀W₀'s_level_above_its_valence_band_eV": 5.88, "as_percent_of_its_gap": 96, "steps": [{"from_charge": -2, "to_charge": -3, "G₀W₀'s_level_with_the_atoms_held_eV": 6.53, "r²SCAN's_relaxation_energy_eV": 0.57, "change_in_a_larger_supercell_eV": -0.08}]}, "(−3/−4)": {"r²SCAN's_level_as_percent_of_HSE06's_gap": 97, "G₀W₀'s_level_above_its_valence_band_eV": 5.79, "as_percent_of_its_gap": 95, "steps": [{"from_charge": -4, "to_charge": -3, "G₀W₀'s_level_with_the_atoms_held_eV": 4.86, "r²SCAN's_relaxation_energy_eV": 0.8, "change_in_a_larger_supercell_eV": 0.13}]}}}}, "HSE06": {"method": {"name": "HSE06 supercell at one k-point, with the atoms relaxed from where r²SCAN left them after a search in PBEsol, and from the structures that were supplied afterwards, and corrected for its size, with r²SCAN's changes of energy in a larger supercell of 144 atoms", "program": "Our DFT code, after the semilocal runs in VASP 6.6.1, with our own scripts for the search, the relaxations and the size correction", "known_error": "As it's run here, against 9 measured levels of interstitials (all in Si or Ge), this method was 0.13 eV off on average, or 12% of the gap (28% at worst), where guessing mid-gap is 26% off. Any that it didn't find in the gap (2) count as at its edge. That missed our pass mark, since it lacked over a fifth of the levels. It gave no value for 1 more. As it's run here, against 33 measured levels of 4d and 5d metals on a site (21 in Si or Ge), this method was 0.12 eV off on average, or 10% of the gap (32% at worst), and mostly too high, where guessing mid-gap is 26% off. Any that it didn't find in the gap (6) count as at its edge. That passed our mark. The tests of the method as it's run here weren't blind: the calculation, and our rules for which values count, were refined after results on those cases had been seen, though nothing was fitted to them."}, "values": {"host_band_gap_eV": 5.72, "stable_charges": [6, 5, 4, 3, 2, 1, 0, -1, -2, -4], "further_charges_may_be_stable": true, "transition_levels": [{"charges": "+6/+5", "above_valence_band_eV": 0.29, "below_conduction_band_eV": 5.44}, {"charges": "+5/+4", "above_valence_band_eV": 1.33, "below_conduction_band_eV": 4.4}, {"charges": "+4/+3", "above_valence_band_eV": 1.93, "below_conduction_band_eV": 3.79}, {"charges": "+3/+2", "above_valence_band_eV": 2.72, "below_conduction_band_eV": 3.01}, {"charges": "+2/+1", "above_valence_band_eV": 3.54, "below_conduction_band_eV": 2.18}, {"charges": "+1/0", "above_valence_band_eV": 4.41, "below_conduction_band_eV": 1.31}, {"charges": "0/-1", "above_valence_band_eV": 5.14, "below_conduction_band_eV": 0.58}, {"charges": "-1/-2", "above_valence_band_eV": 5.31, "below_conduction_band_eV": 0.42}, {"charges": "-2/-4", "above_valence_band_eV": 5.64, "below_conduction_band_eV": 0.08}]}}, "DD-RSH-CAM": {"method": {"name": "DD-RSH-CAM supercell at one k-point, with the atoms relaxed from where r²SCAN left them after a search in PBEsol, and from the structures that were supplied afterwards, and corrected for its size, with r²SCAN's changes of energy in a larger supercell of 144 atoms", "program": "Our DFT code, after the semilocal runs in VASP 6.6.1, with our own scripts for the search, the relaxations and the size correction", "known_error": "As it's run here, against 9 measured levels of interstitials (all in Si or Ge), this method was 0.23 eV off on average, or 20% of the gap (54% at worst), and mostly too high, where guessing mid-gap is 26% off. Any that it didn't find in the gap (2) count as at its edge. That missed our pass mark, since it lacked over a fifth of the levels. It gave no value for 1 more. As it's run here, against 31 measured levels of 4d and 5d metals on a site (21 in Si or Ge), this method was 0.17 eV off on average, or 13% of the gap (32% at worst), and mostly too high, where guessing mid-gap is 25% off. Any that it didn't find in the gap (6) count as at its edge. That passed our mark. It gave no value for 2 more. The tests of the method as it's run here weren't blind: the calculation, and our rules for which values count, were refined after results on those cases had been seen, though nothing was fitted to them."}, "values": {"host_band_gap_eV": 6.84, "stable_charges": [6, 5, 4, 3, 2, 1, 0, -1, -2, -4], "further_charges_may_be_stable": true, "transition_levels": [{"charges": "+6/+5", "above_valence_band_eV": 0.76, "below_conduction_band_eV": 6.09}, {"charges": "+5/+4", "above_valence_band_eV": 1.79, "below_conduction_band_eV": 5.05}, {"charges": "+4/+3", "above_valence_band_eV": 2.65, "below_conduction_band_eV": 4.19}, {"charges": "+3/+2", "above_valence_band_eV": 3.36, "below_conduction_band_eV": 3.48}, {"charges": "+2/+1", "above_valence_band_eV": 4.27, "below_conduction_band_eV": 2.57}, {"charges": "+1/0", "above_valence_band_eV": 5.24, "below_conduction_band_eV": 1.6}, {"charges": "0/-1", "above_valence_band_eV": 5.98, "below_conduction_band_eV": 0.86}, {"charges": "-1/-2", "above_valence_band_eV": 6.14, "below_conduction_band_eV": 0.7}, {"charges": "-2/-4", "above_valence_band_eV": 6.4, "below_conduction_band_eV": 0.45}]}}}, "formation_energy_from_the_elements_in_mid_gap": {"about": "The guest comes from its element at 0 K, and any atom that it replaces returns to its own, so no compound limits their chemical potentials. The Fermi level is in the middle of HSE06's gap, and each method has its own lowest charge there. The elements have r²SCAN's structures and magnetic orders in each method, but for weak moments and moves worth under 0.05 eV, and any change that r²SCAN found in a larger supercell is added in each, unless the notes on HSE06 say otherwise. Unless it's noted otherwise, the r²SCAN and rev-vdW-DF2 values are VASP's, shifted by our DFT code's difference from it on single points in r²SCAN. The HSE06 value comes from the same code and supercells as its levels, with no dispersion forces. The rev-vdW-DF2 value comes from single points in VASP on r²SCAN's structures and spins, at each charge within 0.5 eV of the lowest in r²SCAN. HSE06's and rev-vdW-DF2's formation energies haven't been checked against measurements. HSE06's value rests on elemental Mo, and a hybrid is poorly suited to a metal with partly filled d bands.", "r²SCAN": {"program": "VASP, shifted towards our DFT code", "charge": 2, "energy_eV": 4.2}, "HSE06": {"program": "our DFT code", "charge": 2, "energy_eV": 4.08, "by_charge_with_fermi_level_at_valence_band_top_eV": {"+6": -7.9, "+5": -7.62, "+4": -6.29, "+3": -4.36, "+2": -1.65, "+1": 1.9, "0": 6.31, "−1": 11.45, "−2": 16.75, "−4": 28.04}}, "rev-vdW-DF2": {"program": "VASP, shifted towards our DFT code", "charge": 2, "energy_eV": 4.38}, "agreement": {"on_the_sign": "they agree", "spread_eV": 0.3, "spread_as_percent_of_the_mean_size": 7}}, "explaining_quantities": {"about": "These are for the first supercell, and the charges that came out stable, except those whose energy is only an estimate. Each functional relaxes from the last one's structure, and stops once it's predicted to gain under 8 meV more (16 in r²SCAN, after its first step), so distances may be a few hundredths of an Å off its own minimum, or still the last one's. One k-point can split bonds that should be equal, by as much as 6% for a soft centre in a narrow gap, and so a splitting of that size doesn't show a real distortion. A guest's move off its site may be false too. Orbitals are Kohn–Sham ones at the supercell's one k-point, which misses the band edges, and count from that functional's own valence-band top with no correction for the cell's charge, so they aren't transition levels. The nearest atoms needn't all be bonded.", "host_band_edges_on_r²SCAN's_structure_with_the_mean_potentials_aligned": {"r²SCAN": {"valence_band_top_eV": 0.0, "conduction_band_bottom_eV": 4.55}, "HSE06": {"valence_band_top_eV": -0.7, "conduction_band_bottom_eV": 4.98}}, "host_static_permittivity_in_r²SCAN_principal_values": [14.6, 18.2, 20.1], "r²SCAN": {"moments_and_shares": "within VASP's atomic spheres", "by_charge": {"+5": {"nearest_atoms_Å": {"O": [1.9, 1.93, 1.96, 1.99, 2.04, 2.18, 2.34]}, "largest_move_of_a_host_atom_Å": 0.57, "the_cell's_moment_μB": 1, "moment_on_the_guest_μB": 0.7, "highest_filled_orbital": {"eV": 0.61, "percent_on_the_guest": 55}, "lowest_empty_orbital": {"eV": 1.9, "percent_on_the_guest": 63}}, "+4": {"is_settled": false, "nearest_atoms_Å": {"O": [1.98, 1.99, 2.03, 2.05, 2.13, 2.16, 2.29]}, "largest_move_of_a_host_atom_Å": 0.53, "the_cell's_moment_μB": 2, "moment_on_the_guest_μB": 1.4, "highest_filled_orbital": {"eV": 1.28, "percent_on_the_guest": 60}, "lowest_empty_orbital": {"eV": 2.25, "percent_on_the_guest": 60}}, "+3": {"nearest_atoms_Å": {"O": [2.04, 2.05, 2.06, 2.09, 2.15, 2.17, 2.32], "Hf": [2.49]}, "largest_move_of_a_host_atom_Å": 0.53, "the_cell's_moment_μB": 1, "moment_on_the_guest_μB": 0.71, "highest_filled_orbital": {"eV": 1.62, "percent_on_the_guest": 60}, "lowest_empty_orbital": {"eV": 2.96, "percent_on_the_guest": 62}}, "+2": {"nearest_atoms_Å": {"O": [2.06, 2.06, 2.09, 2.09, 2.36, 2.38], "Hf": [2.56, 2.56]}, "largest_move_of_a_host_atom_Å": 0.3, "the_cell's_moment_μB": 2, "moment_on_the_guest_μB": 1.61, "highest_filled_orbital": {"eV": 2.16, "percent_on_the_guest": 75}, "lowest_empty_orbital": {"eV": 3.51, "percent_on_the_guest": 62}}, "+1": {"nearest_atoms_Å": {"O": [2.1, 2.11, 2.16, 2.21, 2.23, 2.23], "Hf": [2.56]}, "largest_move_of_a_host_atom_Å": 0.42, "the_cell's_moment_μB": 1, "moment_on_the_guest_μB": 0.81, "highest_filled_orbital": {"eV": 2.27, "percent_on_the_guest": 74}, "lowest_empty_orbital": {"eV": 4.03, "percent_on_the_guest": 63}}, "0": {"nearest_atoms_Å": {"O": [2.12, 2.15, 2.19, 2.25, 2.26, 2.26], "Hf": [2.56, 2.64]}, "largest_move_of_a_host_atom_Å": 0.47, "the_cell's_moment_μB": 0, "highest_filled_orbital": {"eV": 3.14, "percent_on_the_guest": 65}, "lowest_empty_orbital": {"eV": 4.82, "percent_on_the_guest": 2}}, "-1": {"nearest_atoms_Å": {"O": [2.13, 2.14, 2.16, 2.2, 2.34], "Hf": [2.53, 2.53]}, "largest_move_of_a_host_atom_Å": 0.34, "the_cell's_moment_μB": 1, "moment_on_the_guest_μB": 0.9, "highest_filled_orbital": {"eV": 3.65, "percent_on_the_guest": 47}, "lowest_empty_orbital": {"eV": 4.59, "percent_on_the_guest": 34}}, "-2": {"nearest_atoms_Å": {"O": [2.16, 2.19, 2.19, 2.24, 2.3], "Hf": [2.52, 2.56]}, "largest_move_of_a_host_atom_Å": 0.37, "the_cell's_moment_μB": 0, "highest_filled_orbital": {"eV": 3.76, "percent_on_the_guest": 55}, "lowest_empty_orbital": {"eV": 4.74, "percent_on_the_guest": 11}}, "-3": {"nearest_atoms_Å": {"O": [2.1, 2.16, 2.22, 2.25], "Hf": [2.56]}, "largest_move_of_a_host_atom_Å": 0.46, "the_cell's_moment_μB": 1, "moment_on_the_guest_μB": 0.48, "highest_filled_orbital": {"eV": 3.68, "percent_on_the_guest": 52}, "lowest_empty_orbital": {"eV": 4.77, "percent_on_the_guest": 16}}, "-4": {"nearest_atoms_Å": {"O": [2.12, 2.13, 2.21, 2.23], "Hf": [2.57, 2.58]}, "largest_move_of_a_host_atom_Å": 0.65, "the_cell's_moment_μB": 0, "highest_filled_orbital": {"eV": 3.54, "percent_on_the_guest": 40}, "lowest_empty_orbital": {"eV": 4.81, "percent_on_the_guest": 4}}}}, "HSE06": {"moments_and_shares": "Hirshfeld's and Voronoi's, in our DFT code", "by_charge": {"+5": {"nearest_atoms_Å": {"O": [1.87, 1.91, 1.94, 1.97, 2.02, 2.16, 2.33]}, "largest_move_of_a_host_atom_Å": 0.58, "the_cell's_moment_μB": 1, "moment_on_the_guest_μB": 0.65, "highest_filled_orbital": {"eV": 0.63, "percent_on_the_guest": 44}, "lowest_empty_orbital": {"eV": 3.08, "percent_on_the_guest": 48}}, "+4": {"nearest_atoms_Å": {"O": [1.96, 1.97, 2.01, 2.03, 2.12, 2.14, 2.27]}, "largest_move_of_a_host_atom_Å": 0.54, "the_cell's_moment_μB": 2, "moment_on_the_guest_μB": 1.32, "highest_filled_orbital": {"eV": 1.37, "percent_on_the_guest": 50}, "lowest_empty_orbital": {"eV": 3.4, "percent_on_the_guest": 47}}, "+3": {"nearest_atoms_Å": {"O": [2.03, 2.04, 2.04, 2.07, 2.15, 2.15, 2.3], "Hf": [2.49]}, "largest_move_of_a_host_atom_Å": 0.53, "the_cell's_moment_μB": 1, "moment_on_the_guest_μB": 0.68, "highest_filled_orbital": {"eV": 1.79, "percent_on_the_guest": 51}, "lowest_empty_orbital": {"eV": 4.2, "percent_on_the_guest": 47}}, "+2": {"nearest_atoms_Å": {"O": [2.05, 2.05, 2.08, 2.08, 2.36, 2.37]}, "largest_move_of_a_host_atom_Å": 0.31, "the_cell's_moment_μB": 2, "moment_on_the_guest_μB": 1.5, "highest_filled_orbital": {"eV": 2.23, "percent_on_the_guest": 62}, "lowest_empty_orbital": {"eV": 4.74, "percent_on_the_guest": 45}}, "+1": {"nearest_atoms_Å": {"O": [2.09, 2.1, 2.15, 2.19, 2.23, 2.23], "Hf": [2.58]}, "largest_move_of_a_host_atom_Å": 0.41, "the_cell's_moment_μB": 1, "moment_on_the_guest_μB": 0.74, "highest_filled_orbital": {"eV": 2.53, "percent_on_the_guest": 54}, "lowest_empty_orbital": {"eV": 5.35, "percent_on_the_guest": 46}}, "0": {"nearest_atoms_Å": {"O": [2.11, 2.14, 2.17, 2.24, 2.25, 2.26], "Hf": [2.57]}, "largest_move_of_a_host_atom_Å": 0.46, "the_cell's_moment_μB": 0, "highest_filled_orbital": {"eV": 3.57, "percent_on_the_guest": 56}, "lowest_empty_orbital": {"eV": 6.0, "percent_on_the_guest": 1}}, "-1": {"nearest_atoms_Å": {"O": [2.12, 2.14, 2.15, 2.2, 2.35], "Hf": [2.53, 2.54]}, "largest_move_of_a_host_atom_Å": 0.34, "the_cell's_moment_μB": 1, "moment_on_the_guest_μB": 0.86, "highest_filled_orbital": {"eV": 4.18, "percent_on_the_guest": 39}, "lowest_empty_orbital": {"eV": 5.77, "percent_on_the_guest": 16}}, "-2": {"nearest_atoms_Å": {"O": [2.14, 2.15, 2.21, 2.27, 2.28], "Hf": [2.52, 2.56]}, "largest_move_of_a_host_atom_Å": 0.47, "the_cell's_moment_μB": 0, "highest_filled_orbital": {"eV": 4.0, "percent_on_the_guest": 38}, "lowest_empty_orbital": {"eV": 5.96, "percent_on_the_guest": 7}}, "-4": {"nearest_atoms_Å": {"O": [2.12, 2.12, 2.2, 2.21], "Hf": [2.56, 2.58]}, "largest_move_of_a_host_atom_Å": 0.65, "the_cell's_moment_μB": 0, "highest_filled_orbital": {"eV": 3.99, "percent_on_the_guest": 32}, "lowest_empty_orbital": {"eV": 5.95, "percent_on_the_guest": 4}}}}, "DD-RSH-CAM": {"moments_and_shares": "Hirshfeld's and Voronoi's, in our DFT code", "by_charge": {"+5": {"nearest_atoms_Å": {"O": [1.86, 1.91, 1.94, 1.96, 2.03, 2.14, 2.31]}, "largest_move_of_a_host_atom_Å": 0.59, "the_cell's_moment_μB": 1, "moment_on_the_guest_μB": 0.69, "highest_filled_orbital": {"eV": 0.52, "percent_on_the_guest": 45}, "lowest_empty_orbital": {"eV": 4.14, "percent_on_the_guest": 52}}, "+4": {"nearest_atoms_Å": {"O": [1.96, 1.96, 2.01, 2.02, 2.12, 2.13, 2.25]}, "largest_move_of_a_host_atom_Å": 0.56, "the_cell's_moment_μB": 2, "moment_on_the_guest_μB": 1.38, "highest_filled_orbital": {"eV": 1.35, "percent_on_the_guest": 50}, "lowest_empty_orbital": {"eV": 4.6, "percent_on_the_guest": 46}}, "+3": {"nearest_atoms_Å": {"O": [2.03, 2.03, 2.03, 2.07, 2.14, 2.15, 2.29], "Hf": [2.48]}, "largest_move_of_a_host_atom_Å": 0.54, "the_cell's_moment_μB": 1, "moment_on_the_guest_μB": 0.71, "highest_filled_orbital": {"eV": 2.0, "percent_on_the_guest": 52}, "lowest_empty_orbital": {"eV": 5.42, "percent_on_the_guest": 45}}, "+2": {"nearest_atoms_Å": {"O": [2.04, 2.05, 2.07, 2.07, 2.37, 2.38], "Hf": [2.56]}, "largest_move_of_a_host_atom_Å": 0.3, "the_cell's_moment_μB": 2, "moment_on_the_guest_μB": 1.55, "highest_filled_orbital": {"eV": 2.29, "percent_on_the_guest": 51}, "lowest_empty_orbital": {"eV": 5.99, "percent_on_the_guest": 41}}, "+1": {"nearest_atoms_Å": {"O": [2.09, 2.1, 2.14, 2.18, 2.22, 2.23], "Hf": [2.58]}, "largest_move_of_a_host_atom_Å": 0.38, "the_cell's_moment_μB": 1, "moment_on_the_guest_μB": 0.77, "highest_filled_orbital": {"eV": 2.81, "percent_on_the_guest": 55}, "lowest_empty_orbital": {"eV": 6.58, "percent_on_the_guest": 41}}, "0": {"nearest_atoms_Å": {"O": [2.1, 2.14, 2.17, 2.23, 2.25, 2.25], "Hf": [2.56]}, "largest_move_of_a_host_atom_Å": 0.43, "the_cell's_moment_μB": 0, "highest_filled_orbital": {"eV": 3.9, "percent_on_the_guest": 57}, "lowest_empty_orbital": {"eV": 7.12, "percent_on_the_guest": 1}}, "-1": {"nearest_atoms_Å": {"O": [2.11, 2.14, 2.14, 2.19, 2.38], "Hf": [2.52, 2.52]}, "largest_move_of_a_host_atom_Å": 0.34, "the_cell's_moment_μB": 1, "moment_on_the_guest_μB": 0.96, "highest_filled_orbital": {"eV": 4.71, "percent_on_the_guest": 38}, "lowest_empty_orbital": {"eV": 6.91, "percent_on_the_guest": 11}}, "-2": {"nearest_atoms_Å": {"O": [2.14, 2.14, 2.2, 2.27, 2.29], "Hf": [2.52, 2.55]}, "largest_move_of_a_host_atom_Å": 0.45, "the_cell's_moment_μB": 0, "highest_filled_orbital": {"eV": 4.4, "percent_on_the_guest": 38}, "lowest_empty_orbital": {"eV": 7.06, "percent_on_the_guest": 7}}, "-4": {"nearest_atoms_Å": {"O": [2.12, 2.12, 2.19, 2.21], "Hf": [2.55, 2.58]}, "largest_move_of_a_host_atom_Å": 0.65, "the_cell's_moment_μB": 0, "highest_filled_orbital": {"eV": 4.38, "percent_on_the_guest": 32}, "lowest_empty_orbital": {"eV": 7.06, "percent_on_the_guest": 4}}}}}, "structure": {"host": {"relaxed_in": "r²SCAN", "relaxed_by": "our DFT code", "cell": {"a": 5.113, "b": 5.182, "c": 5.295, "beta": 99.47}, "sites": [["Hf", "4e", 0.2237, 0.0419, 0.2917], ["O", "4e", 0.052, 0.7423, 0.5215], ["O", "4e", 0.4299, 0.1661, 0.6561]], "starting_structure": "a measured one from the Crystallography Open Database"}, "defect_in_r²SCAN": {"supercell_vectors_Å": [[5.978, -5.182, -5.23], [5.978, 5.182, -5.23], [3.385, 0.0, 10.441]], "the_16_nearest_atoms_from_the_guest_by_charge_Å": {"+6": [["O", -1.12, 1.37, 0.53], ["O", -0.64, -1.07, 1.4], ["O", -0.16, -1.65, -0.97], ["O", 1.52, 1.02, -0.59], ["O", -0.64, 0.56, -1.78], ["O", 1.01, 0.82, 1.75], ["O", 2.04, -1.36, -0.19], ["Hf", 1.37, -0.49, -2.26], ["Hf", 0.71, 2.75, 0.83], ["Hf", -2.63, -0.05, 1.37], ["Hf", 0.74, -2.82, 0.84], ["Hf", 2.96, -0.07, 1.26], ["O", -2.94, -1.45, -0.15], ["Hf", -1.93, 2.27, -1.43], ["O", 1.67, -1.64, 2.42], ["O", -0.2, 3.25, -1.02]], "+5": [["O", 1.18, -1.4, -0.48], ["O", 0.69, 1.12, -1.41], ["O", -1.52, -1.11, 0.56], ["O", 0.25, 1.71, 0.99], ["O", 0.67, -0.58, 1.83], ["O", -0.95, -0.84, -1.77], ["O", -1.94, 1.3, 0.19], ["Hf", -1.23, 0.46, 2.22], ["Hf", -0.63, -2.76, -0.81], ["Hf", 2.64, 0.03, -1.34], ["Hf", -0.64, 2.8, -0.83], ["Hf", -2.89, 0.03, -1.25], ["Hf", 1.97, -2.26, 1.43], ["O", -1.62, 1.63, -2.41], ["O", 3.0, 1.44, 0.16], ["Hf", -0.14, 0.45, -3.41]], "+4, not settled": [["O", 0.76, 1.14, -1.42], ["O", 1.21, -1.5, -0.48], ["O", -1.52, -1.19, 0.64], ["O", 0.29, 1.73, 1.06], ["O", 0.68, -0.62, 1.92], ["O", -0.93, -0.87, -1.74], ["O", -1.89, 1.27, 0.24], ["Hf", -1.18, 0.42, 2.25], ["Hf", 2.6, 0.01, -1.24], ["Hf", -0.59, -2.77, -0.72], ["Hf", -0.59, 2.76, -0.76], ["Hf", -2.86, -0.01, -1.17], ["O", -1.59, 1.61, -2.35], ["Hf", 1.97, -2.25, 1.48], ["O", 3.05, 1.44, 0.23], ["Hf", -0.11, 0.44, -3.36]], "+3": [["O", 0.79, 1.19, -1.46], ["O", 1.24, -1.56, -0.49], ["O", -1.55, -1.21, 0.6], ["O", 0.29, 1.76, 1.08], ["O", 0.69, -0.64, 1.93], ["O", -0.92, -0.89, -1.75], ["O", -1.92, 1.28, 0.25], ["Hf", -1.14, 0.4, 2.18], ["Hf", 2.55, -0.01, -1.24], ["Hf", -0.56, 2.71, -0.76], ["Hf", -0.56, -2.77, -0.72], ["Hf", -2.83, -0.03, -1.17], ["O", -1.61, 1.59, -2.36], ["Hf", 1.97, -2.25, 1.47], ["O", 3.05, 1.43, 0.22], ["Hf", -0.1, 0.43, -3.36]], "+2": [["O", 0.02, -0.91, 1.85], ["O", -0.02, 0.91, -1.85], ["O", 0.57, -1.8, -0.91], ["O", -0.57, 1.8, 0.91], ["O", 2.07, 1.15, -0.07], ["O", -2.08, -1.15, 0.07], ["Hf", -1.86, 0.24, 1.74], ["Hf", 1.86, -0.24, -1.74], ["Hf", -1.3, 2.48, -1.1], ["Hf", 1.31, -2.48, 1.09], ["O", -2.85, 1.28, -0.08], ["O", 2.85, -1.29, 0.08], ["Hf", 1.25, 2.83, 1.13], ["Hf", -1.25, -2.83, -1.13], ["O", -1.85, -1.33, -2.53], ["O", 1.85, 1.33, 2.53]], "+1": [["O", 1.35, 1.28, -0.98], ["O", -1.14, -1.26, 1.26], ["O", -1.45, 1.6, 0.14], ["O", 0.86, 1.21, 1.64], ["O", 1.73, -1.28, -0.61], ["O", -0.59, -1.62, -1.41], ["Hf", 0.76, -0.28, -2.43], ["Hf", 0.26, -2.62, 0.37], ["Hf", 2.59, 0.12, 0.82], ["O", 1.36, -1.46, 2.02], ["Hf", -2.72, 0.06, 0.84], ["Hf", 0.29, 2.83, 0.34], ["O", -0.98, 0.86, -2.61], ["Hf", -0.19, -0.37, 3.01], ["O", -1.89, 0.76, 2.68], ["O", -3.34, -1.38, -0.6]], "0": [["O", 1.35, 1.28, -1.01], ["O", -1.15, -1.33, 1.25], ["O", -1.46, 1.63, 0.1], ["O", 0.89, 1.25, 1.65], ["O", -0.59, -1.63, -1.44], ["O", 1.74, -1.3, -0.63], ["Hf", 0.74, -0.27, -2.44], ["Hf", 0.29, -2.6, 0.38], ["Hf", 2.55, 0.07, 0.83], ["Hf", -2.67, 0.03, 0.82], ["Hf", 0.3, 2.81, 0.32], ["Hf", -0.14, -0.4, 2.9], ["O", 1.49, -1.54, 2.05], ["O", -0.98, 0.87, -2.69], ["O", -1.88, 0.74, 2.67], ["Hf", -2.19, 2.26, -1.86]], "-1": [["O", -0.93, 1.72, 0.84], ["O", -0.38, -1.23, 1.72], ["O", -0.16, 0.72, -2.04], ["O", 0.26, -1.93, -1.03], ["O", 2.07, 1.04, -0.34], ["Hf", -2.12, -0.09, 1.38], ["Hf", 1.6, -0.47, -1.91], ["Hf", -1.54, 2.1, -1.19], ["Hf", 1.03, -2.56, 0.85], ["Hf", 0.96, 2.61, 0.92], ["O", 1.57, 1.1, 2.32], ["O", 2.72, -1.55, -0.17], ["O", -2.77, -1.59, -0.03], ["O", 0.18, 3.22, -0.96], ["Hf", 3.13, -0.04, 1.3], ["O", -3.24, 1.04, -0.26]], "-2": [["O", -0.97, 1.72, 0.88], ["O", -0.19, 0.71, -2.06], ["O", -0.44, -1.26, 1.74], ["O", 0.26, -1.96, -1.05], ["O", 2.01, 1.06, -0.33], ["Hf", 1.57, -0.47, -1.91], ["Hf", -2.15, -0.08, 1.39], ["Hf", -1.53, 2.07, -1.15], ["Hf", 1.0, -2.52, 0.84], ["Hf", 0.92, 2.58, 0.95], ["O", 2.72, -1.54, -0.18], ["O", 1.59, 1.18, 2.43], ["O", -2.79, -1.59, -0.01], ["Hf", 3.04, -0.03, 1.31], ["O", 0.15, 3.24, -0.93], ["O", -3.29, 1.03, -0.23]], "-3": [["O", -0.92, -1.58, 1.04], ["O", 1.59, 0.96, -1.09], ["O", -1.45, 1.68, 0.07], ["O", 1.2, 1.07, 1.58], ["Hf", -2.47, -0.21, 0.62], ["Hf", 0.52, 2.59, 0.19], ["Hf", 0.07, -0.62, 2.64], ["Hf", 0.96, -0.64, -2.46], ["Hf", 0.58, -2.67, 0.03], ["Hf", 2.69, -0.24, 0.58], ["O", -0.73, 0.54, -2.81], ["O", -0.11, -2.34, -1.97], ["O", 2.37, -1.72, -0.93], ["O", -1.71, 0.39, 2.55], ["O", 1.78, -1.76, 1.85], ["Hf", -1.93, 1.97, -1.96]], "-4": [["O", -0.88, -1.62, 1.04], ["O", 1.66, 0.83, -1.05], ["O", -1.49, 1.6, 0.32], ["O", 1.25, 0.91, 1.61], ["Hf", 0.56, 2.5, 0.23], ["Hf", -2.48, -0.32, 0.63], ["Hf", 0.85, -0.7, -2.44], ["Hf", 0.6, -2.74, 0.02], ["Hf", 2.73, -0.37, 0.58], ["Hf", 0.07, -0.75, 2.71], ["Hf", -1.77, 1.64, -1.76], ["O", -1.7, 0.24, 2.6], ["O", 1.74, -1.85, 1.87], ["O", 2.4, -1.89, -0.86], ["O", -0.57, 0.63, -3.07], ["O", -0.07, -2.5, -1.98]]}}}, "notes": {"on all the methods": ["Charges from +6 to −4 were calculated, in a supercell of 72 atoms whose images lie 9.5 Å apart. There, at one mean-value k-point, away from Γ, VASP relaxed 175 defect structures with PBEsol, and then, with r²SCAN, the best at each charge that the defect held. A relaxation stops, often at its first step in the second functional, once it is predicted to gain under 4 meV more in the first or 8 meV in the second (16 after its first step), and that gain is counted. One that runs out of steps may have up to 50 meV left. The size correction (after Kumagai and Oba) uses a static permittivity of 15 to 20 by axis. Of the structures in PBEsol, 108 began from random places, at charges of +6, +5, +4, +3, +2, +1, 0, −1 and −2, and one of these came to no usable end. Where PBEsol left other forms near the best there, the lowest few were relaxed in r²SCAN too. Last, 15 in PBEsol began from the best structure of a nearby charge. That stage found no clearly lower state that is counted. Since the first supercell's size can decide between close structures, four more of them, at charges of +6, +3 and −2, were relaxed in r²SCAN in a larger one too. No clearly lower state came of that. After all that, three more structures were supplied, since other runs of ours suggested a lower state or a further stable charge. At −2, −3 and −4 there were three from a separate search of ours for the same defect, in r²SCAN and HSE06, whose moves of the atoms were copied from a wider supercell. Each was relaxed in r²SCAN in the first supercell and, if it was sound there, in the larger one, which decides. At −3 and −4 it gave the only state that the defect holds by itself in r²SCAN. At −2 it gave no clearly lower state that is counted in r²SCAN. This study's search in PBEsol hadn't reached −3 and −4. No such find was supplied at other charges, whose changes in the larger supercell stay as they were.", "But for what was supplied, only its likeliest places and some random ones were calculated, so a lower one may have been missed.", "A guest that takes a host atom's site, and leaves that atom between the others, can count as this defect too, but the search often misses such forms. The values aren't compared with those of the two as separate defects, which may cost less.", "Only the nearest neighbours are listed, so longer bonds may be left out.", "Every value leaves out spin–orbit coupling, which in r²SCAN hardly changes the host's gap.", "The host was relaxed with its symmetry kept. On a coarser k-mesh that both codes took, VASP's gap with the supercell's PAW files differs from our DFT code's in HSE06 by −0.087 eV (−1.5%), and in DD-RSH-CAM by −0.165 eV (−2.4%). The conduction-band bottom is set by our DFT code's gap, so depths below it from VASP's cells would change by as much against VASP's own.", "DD-RSH-CAM's share of exact exchange comes from the electronic permittivity in r²SCAN, and wasn't made self-consistent. Fitted to the screening in the random-phase approximation on r²SCAN's bands, its inverse range is 1.51 Å⁻¹.", "The search can still miss a lower structure. In 91 settled defects of a random sample, twelve further random starting structures at each charge that they held lowered the least energy at some Fermi level by over 0.1 eV in 11, in r²SCAN's first supercell. The median of those falls was 0.4 eV (17% of the gap), and the largest 1.9 eV. Counting unstable charges too, 27 of 424 states fell by over 0.1 eV. This record's values include no such further random structures.", "To scale any error here, 0.1 eV is 1.8% of this crystal's gap in HSE06. The tests and other runs of ours that the methods' notes cite mostly used earlier builds of the programs."], "on r²SCAN": ["Aligned by the mean electrostatic potential, HSE06's valence-band top lies 0.70 eV below r²SCAN's, and its conduction-band bottom 0.43 eV above r²SCAN's, whose gap is 4.55 eV with the supercell's settings. Unless it is said below, a deep level stays put while those edges move, so its depth changes by that edge's shift.", "With r²SCAN, VASP also relaxed the states that are stable or nearly so in a larger supercell, of 144 atoms whose images lie 12.4 Å apart, and corrected them likewise. That changed their energies by −0.11 eV at +6, −0.12 eV at +5, −0.09 eV at +4, −0.06 eV at +3, −0.01 eV at +2, −0.02 eV at +1, 0.00 eV at 0, +0.03 eV at −1, +0.07 eV at −2, −0.01 eV at −3 and +0.12 eV at −4. The results include those changes, while the structures and the relaxation that follows a capture are the first cell's. Any other charge takes the change of the nearest one that was repeated. A still larger cell might move (−3/−4) by up to as much again, either way.", "At a charge of +4, with two unpaired electrons and 76% of the atoms' spin on one Mo, it has 7 O at 1.98 to 2.29 Å. At a charge of +3, with one unpaired electron and 77% of the atoms' spin on one Mo, it has 7 O at 2.04 to 2.32 Å and 1 Hf at 2.49 Å. At a charge of +2, with two unpaired electrons and 83% of the atoms' spin on one Mo, it has 6 O at 2.06 to 2.38 Å.", "At a charge of +3 the defect can capture an electron from the conduction-band bottom, which frees 2.98 eV. Its luminescence isn't settled, since in one parabola the forces would account for under half of the relaxation within the cell (as where a bond forms or breaks, or more rarely where one k-point sets the two states' unlike orientations apart in energy). The atoms then move, by 10.0 amu^½ Å in mass-weighted distance. Any error in HSE06's gap passes into these energies.", "Where Mo has a partly filled d or f shell, its levels are less sure, since r²SCAN misplaces such a shell. The spin isn't settled, since in the first supercell, with no unpaired electrons the charge of +4 lies only about 0.08 eV higher than with two. That near the conduction-band bottom, and at so high a charge, (−2/−3) and (−3/−4) may not lie in the gap at all, given the error of the correction for the cell's size. At a charge of +6 the correction for the cell's size is 5.6 eV. It takes the charge as a point, and hasn't been tested here at so high a charge, so what rests on that state is less sure than usual. The study stops at a charge of −4, though the defect may have room for more electrons. So a level may be missing, and the formation energy too high where the Fermi level is high.", "With the Fermi level less than 1.53 eV above the valence-band top its energy is below zero, so it would form until it had pushed the Fermi level back.", "The size correction reaches 5.6 eV in the first supercell, so the energy at a charge of +6, +5, +4 and +3 is less sure. The level (+6/+5) lies inside r²SCAN's own valence band, and would leave the gap if it moved with that edge to HSE06's. The level (−2/−3) lies inside r²SCAN's own conduction band, and would leave the gap if it moved with that edge to HSE06's. The level (−3/−4) lies inside r²SCAN's own conduction band, and would leave the gap if it moved with that edge to HSE06's. By this method, the last hole at a charge of +6 is bound hardly more deeply, if at all, than one that traps itself in the perfect crystal, which gains 0.40 eV with its self-interaction avoided. So it may belong or pass to the host, and that charge may not be stable. The charge −3 is stable by only 0.02 eV, which is within this method's error, so it may not be stable at all. Its structure at a charge of +1, 0, −1, −2, −3 and −4 isn't described here, and may differ by bonds that are broken or made. HSE06 often makes so wide a gap too narrow, by a few tenths of an eV or, in the widest, by over 2 eV, so levels may lie further from one edge or both than is given, and one just inside the true gap may be missed. The edges' error also passes into the formation energies of charged states, and of those with a shallow or localised carrier.", "The chemical potentials rest on energies at 0 K in r²SCAN, by our DFT code, of the elements, the host and any competing phases, each relaxed within its symmetry and searched for lower magnetic states in small cells. Those phases were picked from lists of known and predicted crystals by earlier calculations and learned potentials' estimates, so one may have been missed. Unmeasured cells that seem to be only the host with a little of the guest weren't counted."], "on HSE06": ["Our DFT code then relaxed the perfect cell and 15 of the defect's structures in HSE06, on the same lattice. The perfect cell's atoms hardly moved. The valence-band top and the gap of 5.72 eV are HSE06's by our DFT code for the crystal's own cell, whose atoms were relaxed likewise, but on a k-mesh and with its symmetry kept. That widened the gap by 0.04 eV.", "At each structure's end our DFT code searched for a lower electronic state, with the net spin free. The atoms were held in that search, so it can miss a state that is lower only once they have moved. For the states that count it found none more than 0.03 eV lower.", "Last, this hybrid relaxed the defect straight from each supplied structure. At −2, −3 and −4 that gave the state that counts, whose gain on relaxing is from there.", "With r²SCAN, VASP also relaxed the states that are stable or nearly so in a larger supercell, of 144 atoms whose images lie 12.4 Å apart, and corrected them likewise. That changed their energies by −0.11 eV at +6, −0.12 eV at +5, −0.09 eV at +4, −0.06 eV at +3, −0.01 eV at +2, −0.02 eV at +1, 0.00 eV at 0, +0.03 eV at −1, +0.07 eV at −2, −0.01 eV at −3 and +0.12 eV at −4. HSE06 wasn't run in that cell, and its energies at those charges are given the same changes. A still larger cell might move a level by up to as much again, either way. Any other charge takes the change of the nearest one that was repeated. But the hybrid's state takes +0.05 eV at −2 instead, which is r²SCAN's change for another of its structures or spins.", "It takes more than one electron at once, but there the charge −3 lies 0.06 eV higher, so near that a negative U isn't shown.", "At a charge of +4, with two unpaired electrons and 66% of the atoms' spin on one Mo, it has 7 O at 1.96 to 2.27 Å. At a charge of +3, with one unpaired electron and 68% of the atoms' spin on one Mo, it has 7 O at 2.03 to 2.30 Å. At a charge of +2, with two unpaired electrons and 75% of the atoms' spin on one Mo, it has 6 O at 2.05 to 2.37 Å.", "The defect's own relaxation in HSE06 gained 0.06 eV at +6, 0.04 eV at +5, 0.03 eV at +4, 0.02 eV at +3, 0.02 eV at +2, 0.02 eV at +1, 0.01 eV at 0, 0.01 eV at −1, 0.54 eV at −2, 0.37 eV at −3 and 0.60 eV at −4.", "At a charge of +3 the defect can capture an electron from the conduction-band bottom, which frees 3.01 eV. Its luminescence isn't settled, since in one parabola the forces would account for under half of the relaxation within the cell (as where a bond forms or breaks, or more rarely where one k-point sets the two states' unlike orientations apart in energy). The atoms then move, by 10.1 amu^½ Å in mass-weighted distance. Any error in HSE06's gap passes into these energies.", "Where Mo has a partly filled d or f shell, its levels are less sure, since its starting structures and spins come mostly from semilocal functionals, and a hybrid too can misplace such a shell. That near the valence-band top, and at so high a charge, (+6/+5) may not lie in the gap at all, given the error of the correction for the cell's size. That near the conduction-band bottom, and at so high a charge, (−2/−4) may not lie in the gap at all, given the error of the correction for the cell's size. At a charge of +6 the correction for the cell's size is 4.0 eV. It takes the charge as a point, and hasn't been tested here at so high a charge, so what rests on that state is less sure than usual. The study stops at a charge of −4, though the defect may have room for more electrons. So a level may be missing where the Fermi level is high.", "The charge −1 is stable by only 0.08 eV, which is within this method's error, so it may not be stable at all. In the study in r²SCAN, the last hole at a charge of +6 is bound hardly more deeply, if at all, than one that traps itself in the perfect crystal, which gains 0.40 eV with its self-interaction avoided. So it may belong or pass to the host, and that charge may not be stable. HSE06 often makes so wide a gap too narrow, by a few tenths of an eV or, in the widest, by over 2 eV, so levels may lie further from one edge or both than is given, and one just inside the true gap may be missed."], "on DD-RSH-CAM": ["Our DFT code then relaxed the perfect cell and 15 of the defect's structures in DD-RSH-CAM, on the same lattice. The perfect cell's atoms moved by up to 0.02 Å, which gained 0.04 eV, and the defect's structures were given the same moves beforehand. The valence-band top and the gap of 6.84 eV are DD-RSH-CAM's by our DFT code for the crystal's own cell, whose atoms were relaxed likewise, but on a k-mesh and with its symmetry kept. That widened the gap by 0.09 eV. DD-RSH-CAM's share of exact exchange falls from 100% at short range to 22% at long range, which is the inverse of the crystal's electronic permittivity, and is half way between at 0.3 Å. Where a band edge is made of d levels whose shell isn't full, DD-RSH-CAM's gap can be far too wide: by 1 to 3 eV in the monoxides from MnO to NiO (Liu et al., 2020, J. Phys.: Condens. Matter 32, 015502). In our tests it is 0.7 eV too wide in TiO₂, whose shell is empty, and in LiCoO₂, whose cobalt has no moment, it is 6.5 eV where HSE06 gives 4.2.", "At each structure's end our DFT code searched for a lower electronic state, with the net spin free. The atoms were held in that search, so it can miss a state that is lower only once they have moved. For the states that count it found none more than 0.03 eV lower.", "Last, this hybrid relaxed the defect straight from each supplied structure. At −2, −3 and −4 that gave the state that counts, whose gain on relaxing is from there.", "With r²SCAN, VASP also relaxed the states that are stable or nearly so in a larger supercell, of 144 atoms whose images lie 12.4 Å apart, and corrected them likewise. That changed their energies by −0.11 eV at +6, −0.12 eV at +5, −0.09 eV at +4, −0.06 eV at +3, −0.01 eV at +2, −0.02 eV at +1, 0.00 eV at 0, +0.03 eV at −1, +0.07 eV at −2, −0.01 eV at −3 and +0.12 eV at −4. DD-RSH-CAM wasn't run in that cell, and its energies at those charges are given the same changes. A still larger cell might move a level by up to as much again, either way. Any other charge takes the change of the nearest one that was repeated. But the hybrid's state takes +0.05 eV at −2 instead, which is r²SCAN's change for another of its structures or spins.", "As the Fermi level rises through the gap, the defect's charge goes from +6 to +5, then +4, then +3, then +2, then +1, then 0, then −1, then −2, then −4. (+6/+5) lies 0.76 eV above the valence-band top and 6.09 eV below the conduction-band bottom. (+5/+4) lies 1.79 eV above the valence-band top and 5.05 eV below the conduction-band bottom. (+4/+3) lies 2.65 eV above the valence-band top and 4.19 eV below the conduction-band bottom. (+3/+2) lies 3.36 eV above the valence-band top and 3.48 eV below the conduction-band bottom. (+2/+1) lies 4.27 eV above the valence-band top and 2.57 eV below the conduction-band bottom. (+1/0) lies 5.24 eV above the valence-band top and 1.60 eV below the conduction-band bottom. (0/−1) lies 5.98 eV above the valence-band top and 0.86 eV below the conduction-band bottom. (−1/−2) lies 6.14 eV above the valence-band top and 0.70 eV below the conduction-band bottom. (−2/−4) lies 6.40 eV above the valence-band top and 0.45 eV below the conduction-band bottom. It takes more than one electron at once, but there the charge −3 lies 0.06 eV higher, so near that a negative U isn't shown.", "That puts (+6/+5) 5.26 eV, (+5/+4) 4.31 eV, (+4/+3) 3.73 eV, (+3/+2) 2.98 eV, (+2/+1) 2.27 eV, (+1/0) 1.41 eV, (0/−1) 0.73 eV, (−1/−2) 0.45 eV, (−2/−3) 0.20 eV and (−3/−4) 0.15 eV below HSE06's conduction-band bottom.", "At a charge of +4, with two unpaired electrons and 69% of the atoms' spin on one Mo, it has 7 O at 1.96 to 2.25 Å. At a charge of +3, with one unpaired electron and 71% of the atoms' spin on one Mo, it has 7 O at 2.03 to 2.29 Å and 1 Hf at 2.48 Å. At a charge of +2, with two unpaired electrons and 77% of the atoms' spin on one Mo, it has 6 O at 2.04 to 2.38 Å.", "The defect's own relaxation in DD-RSH-CAM gained 0.15 eV at +6, 0.10 eV at +5, 0.07 eV at +4, 0.05 eV at +3, 0.03 eV at +2, 0.03 eV at +1, 0.03 eV at 0, 0.03 eV at −1, 0.55 eV at −2, 0.37 eV at −3 and 0.61 eV at −4.", "At a charge of +3 the defect can capture an electron from the conduction-band bottom, which frees 3.48 eV. Its luminescence isn't settled, since in one parabola the forces would account for under half of the relaxation within the cell (as where a bond forms or breaks, or more rarely where one k-point sets the two states' unlike orientations apart in energy). The atoms then move, by 10.2 amu^½ Å in mass-weighted distance. Any error in DD-RSH-CAM's gap passes into these energies.", "Where Mo has a partly filled d or f shell, its levels are less sure, since its starting structures and spins come mostly from semilocal functionals, and a hybrid too can misplace such a shell. At a charge of +6 the correction for the cell's size is 4.1 eV. It takes the charge as a point, and hasn't been tested here at so high a charge, so what rests on that state is less sure than usual. The study stops at a charge of −4, though the defect may have room for more electrons. So a level may be missing where the Fermi level is high.", "The charge −1 is stable by only 0.08 eV, which is within this method's error, so it may not be stable at all. In the study in r²SCAN, the last hole at a charge of +6 is bound hardly more deeply, if at all, than one that traps itself in the perfect crystal, which gains 0.40 eV with its self-interaction avoided. So it may belong or pass to the host, and that charge may not be stable."]}, "run_times": ["HSE06 single point, with a search for lower states, in our DFT code (72 atoms): 380 s on 8 vCPUs (AMD EPYC).", "HSE06 relaxation, with a search for lower states, in our DFT code, 8 runs (72 to 73 atoms): 234 to 4,003 s each on 8 vCPUs (AMD EPYC, Intel Xeon).", "HSE06 band edges of the host in our DFT code (12 atoms): 18 s on 16 vCPUs (AMD EPYC).", "HSE06 relaxation of the host's own cell in our DFT code (12 atoms): 77 s on 8 vCPUs (AMD EPYC).", "HSE06 band edges of the host in our DFT code (12 atoms): 34 s on 8 vCPUs (AMD EPYC).", "HSE06 relaxation, with a search for lower states, in our DFT code, 9 runs (73 atoms): 21 to 38 s each on one H200.", "DD-RSH-CAM single point, with a search for lower states, in our DFT code (72 atoms): 658 s on 8 vCPUs (AMD EPYC).", "DD-RSH-CAM relaxation, with a search for lower states, in our DFT code, 8 runs (72 to 73 atoms): 457 to 4,918 s each on 8 vCPUs (AMD EPYC, Intel Xeon).", "DD-RSH-CAM band edges of the host in our DFT code (12 atoms): 44 s on 16 vCPUs (AMD EPYC).", "DD-RSH-CAM relaxation of the host's own cell in our DFT code (12 atoms): 110 s on 8 vCPUs (AMD EPYC).", "DD-RSH-CAM band edges of the host in our DFT code (12 atoms): 155 s on 8 vCPUs (Intel Xeon).", "DD-RSH-CAM relaxation, with a search for lower states, in our DFT code, 8 runs (73 atoms): 44 to 79 s each on one H200.", "DD-RSH-CAM relaxation, with a search for lower states, in our DFT code (73 atoms): 54 s on one H100.", "HSE06 single point, with a search for lower states, in our DFT code (73 atoms): 18 s on one H200.", "DD-RSH-CAM single point, with a search for lower states, in our DFT code (73 atoms): 34 s on one H200.", "HSE06 single point of a reference in our DFT code (1 atoms): 21 s on 8 vCPUs (AMD EPYC).", "r²SCAN single point, with a search for lower states, in our DFT code, 12 runs (72 to 73 atoms): 57 to 710 s each on 8 vCPUs (AMD EPYC, Intel Xeon).", "r²SCAN single point of a reference in our DFT code (1 atoms): 4 s on 8 vCPUs (AMD EPYC).", "G₀W₀ of the host in our DFT code (12 atoms): 7 s on 32 vCPUs (AMD EPYC).", "G₀W₀ of a doped supercell in our DFT code, 4 runs (73 atoms): 76 to 127 s each on 16 vCPUs (AMD EPYC, Intel Xeon)."]}